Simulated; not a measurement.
{"material": "amorphous SiO₂/largely crystalline HfO₂ with an oxide layer of 50% Be and 50% Cs", "family": "dipole layers between amorphous silica and largely crystalline hafnia", "design": {"dopant": "Cs", "codopant": "Be", "share": 50}, "added_cations_1e14_per_cm2": {"Be": 3.63, "Cs": 3.63}, "method": "Learned potentials made this structure. NEP89 quenched the two films, and PET-MAD relaxed them, and then, with every mass set to 25 u, melted the middle of the stack at 5000 K, held it at 3200 K for 4.5 ps, cooled it to 1400 K in 9 ps and then to 100 K, and relaxed it. r²SCAN at 500 eV (PAW, Γ point, dipole correction) then relaxed it for up to 12 steps, towards 0.12 eV/Å. Atoms tagged 0 stayed where the potentials put them, and those tagged 2 moved as one body. The undoped stacks' and crystalline oxides' values were calculated beforehand in the DFT code, with the same PAW files. A threshold shift is the vacuum step of a blank, which is the same stack with a layer of HfO₂, less this stack's.", "check_against_measurements": "This method missed its check: for six elements, differences between mean shifts were 0.32 V off, where 0.25 was allowed and predicting no change gives 0.44. That supports a large change's direction, and not its size. The other quantities are unchecked. No measured shift was compared for Be. No measured shift was compared for Cs.", "limits": "There is no silicon channel, gate metal or fixed charge, and the layer was put at the interface by hand. The potentials have no explicit long-range electrostatics. PET-MAD's energies favour large dipoles more than r²SCAN's do, so it probably exaggerates differences between layers. The slab's free faces can set its gap. The melt's height is fixed by an assumed volume for each oxide, which the added thickness mostly repeats.", "note": "This is one small glass. Its step scatters from glass to glass by 0.6 to 1.2 V, depending on the layer, so only the mean of many is a prediction. A state's shares are as the DFT code divides it among the atoms, and another division would give other shares.", "zero_of_the_shifts": "The blank only adds HfO₂ to HfO₂, which should shift nothing, yet its vacuum step lies 0.26 ± 0.05 V from that of the stack with no layer, for an unknown cause. So the zero of these shifts is unsure by about that much, and those from the blank were mostly more negative than the measured ones.", "threshold_shift_of_all_cells_V": {"mean": -1.373, "standard_error": 0.101, "cells": 124, "mean_from_the_stack_with_no_layer": -1.105}, "r2SCAN": {"vacuum_step_hafnia_less_silica_eV": 0.931, "slab_gap_eV": 3.17, "highest_filled_state_shares": {"O": 0.95, "Si": 0.0, "Hf": 0.05, "Cs": 0.0, "Be": 0.0}, "lowest_empty_state_shares": {"O": 0.67, "Si": 0.28, "Hf": 0.0, "Cs": 0.04, "Be": 0.0}, "threshold_shift_V": -2.606, "largest_force_left_eV_per_angstrom": 0.852, "dopants": {"Be": {"effective_coordination_number": 3.61, "oxygen_bond_angstrom": 1.634, "share_of_its_oxygens_on_Si": 0.31, "share_of_its_oxygens_on_Hf": 0.77}, "Cs": {"effective_coordination_number": 5.87, "oxygen_bond_angstrom": 3.106, "share_of_its_oxygens_on_Si": 0.58, "share_of_its_oxygens_on_Hf": 0.46}}, "Si_O_Si_bridges": 45, "oxygens_on_one_Si": 6, "O_O_bonds": 0}, "structure_from_the_learned_potentials": {"cell_angstrom": [10.5, 10.5, 29.0], "elements": "O O O Si O O O Si Si Si O O O O Si O O O O O O O O O O Si Si O O O Si Si O Si O O Si O O O Si Si Si O Si O O Si O O O O O O O O Si O Si O O Si Si O Si O Si Si O Si O O O Hf O O Hf O O Hf O O O Hf O O Hf Hf Hf O O Hf Hf O O O Hf Hf O O O O O O O Hf O Hf Hf Hf O O O O O O O Hf O O Hf O O Hf O Hf O O O Hf Hf O Hf O O O O O O O O Hf Hf O Cs Be O Be O O Cs O Be O Cs Cs Be O", "tags": "10011101101011011000001010011010111000100000101001110010001011000011011122122111111212222111221121222212211112121222111122112111111121211222212111111111111111", "positions_angstrom": [[2.477, 0.255, 11.974], [8.244, 7.063, 5.166], [1.873, 1.411, 6.985], [5.867, 1.142, 13.523], [1.702, 5.295, 12.007], [2.675, 6.331, 10.035], [1.326, 9.439, 7.254], [7.284, 3.723, 10.577], [9.956, 2.988, 9.519], [7.905, 9.722, 8.461], [0.028, 2.68, 15.839], [9.821, 8.393, 6.444], [8.455, 2.596, 10.135], [2.438, 2.892, 12.579], [4.308, 3.884, 6.374], [4.217, 1.358, 13.64], [5.78, 3.226, 10.187], [9.495, 9.501, 8.791], [7.973, 9.884, 5.25], [5.726, 4.216, 5.651], [7.394, 2.097, 5.518], [3.8, 10.243, 7.479], [9.525, 2.45, 13.32], [7.485, 3.846, 7.567], [7.405, 5.174, 9.732], [7.238, 3.66, 5.954], [0.405, 1.994, 6.734], [0.693, 3.009, 10.595], [6.203, 8.292, 12.264], [1.698, 5.361, 7.721], [8.136, 3.36, 13.511], [2.68, 9.256, 8.102], [3.226, 3.871, 10.352], [2.887, 9.484, 11.072], [1.404, 1.212, 14.105], [7.784, 0.582, 7.58], [1.443, 4.853, 6.19], [3.001, 4.612, 5.68], [7.835, 2.644, 16.593], [8.394, 4.509, 5.176], [8.338, 4.94, 8.425], [3.43, 1.327, 7.375], [1.965, 6.646, 8.66], [0.536, 7.417, 8.717], [6.024, 9.525, 11.257], [4.382, 4.26, 7.978], [9.742, 4.538, 9.195], [0.031, 8.687, 7.847], [7.431, 8.528, 7.423], [2.211, 9.681, 9.611], [4.46, 8.081, 14.6], [7.072, 9.625, 9.901], [0.649, 3.451, 6.097], [0.347, 5.81, 5.387], [4.468, 9.433, 10.75], [4.195, 2.248, 6.287], [9.213, 5.822, 5.702], [9.158, 5.789, 7.329], [10.398, 1.687, 14.569], [9.852, 1.128, 5.854], [4.112, 6.54, 12.431], [1.961, 3.789, 11.344], [8.248, 0.815, 6.026], [3.086, 7.684, 8.041], [8.273, 8.459, 6.007], [10.147, 2.132, 8.13], [2.748, 6.579, 11.637], [4.356, 3.342, 9.342], [3.798, 1.894, 8.847], [2.677, 1.387, 13.125], [2.196, 8.151, 11.766], [7.79, 4.16, 12.064], [9.187, 0.93, 21.558], [5.263, 9.767, 22.259], [4.754, 3.819, 17.598], [3.989, 2.624, 23.457], [5.462, 6.087, 21.947], [7.327, 7.418, 18.655], [9.462, 7.841, 21.054], [3.726, 4.049, 19.294], [6.402, 0.354, 14.771], [2.694, 7.122, 17.553], [2.419, 9.386, 19.103], [2.883, 7.65, 23.203], [4.966, 5.996, 19.733], [1.095, 4.3, 21.764], [5.356, 2.554, 21.916], [7.817, 0.887, 23.095], [0.425, 6.296, 21.746], [7.77, 2.547, 19.604], [4.95, 7.894, 17.773], [8.7, 0.778, 19.33], [2.643, 4.303, 23.066], [3.444, 9.605, 23.652], [9.081, 3.84, 21.387], [1.872, 9.264, 16.087], [0.024, 2.498, 22.023], [3.526, 0.592, 19.081], [6.062, 8.036, 22.748], [6.911, 5.875, 23.444], [3.849, 4.207, 21.421], [6.377, 4.273, 21.54], [2.513, 2.432, 19.465], [8.777, 9.408, 23.057], [1.188, 8.245, 22.294], [1.006, 6.215, 18.34], [9.582, 0.464, 17.498], [3.717, 8.703, 16.336], [8.945, 4.215, 19.37], [8.038, 7.509, 22.618], [7.356, 9.235, 16.604], [9.185, 2.557, 23.576], [9.462, 0.402, 14.801], [1.512, 2.633, 23.629], [1.613, 6.059, 23.508], [1.167, 0.641, 22.088], [7.854, 9.502, 19.863], [6.36, 9.239, 18.34], [6.216, 0.449, 12.056], [10.498, 7.815, 17.775], [10.274, 9.737, 21.495], [3.916, 7.677, 21.545], [6.942, 0.777, 18.079], [7.907, 0.52, 16.141], [6.2, 10.444, 23.834], [6.43, 2.878, 18.118], [1.898, 0.971, 17.631], [10.176, 5.714, 19.856], [7.237, 6.769, 20.915], [3.671, 7.708, 19.404], [0.989, 2.696, 17.964], [9.872, 4.357, 17.519], [7.949, 4.201, 22.942], [4.454, 10.4, 17.419], [6.48, 0.826, 21.53], [2.035, 6.542, 20.048], [7.158, 4.794, 18.62], [6.71, 2.64, 23.425], [9.341, 5.933, 22.954], [3.866, 0.828, 21.581], [4.068, 5.915, 23.466], [0.768, 9.673, 17.715], [2.742, 1.024, 23.227], [5.031, 2.399, 19.688], [9.125, 6.729, 11.772], [4.943, 7.699, 13.189], [8.509, 4.303, 14.733], [6.539, 6.164, 19.195], [6.701, 2.554, 13.549], [4.922, 9.49, 19.951], [8.355, 6.83, 16.039], [10.484, 10.167, 19.646], [8.128, 7.878, 19.94], [10.29, 2.486, 19.542], [9.687, 10.495, 11.756], [3.711, 4.913, 15.181], [9.117, 3.581, 16.174], [2.061, 4.423, 17.978]]}, "structure_after_r2SCAN": {"cell_angstrom": [10.5, 10.5, 29.0], "elements": "O O O Si O O O Si Si Si O O O O Si O O O O O O O O O O Si Si O O O Si Si O Si O O Si O O O Si Si Si O Si O O Si O O O O O O O O Si O Si O O Si Si O Si O Si Si O Si O O O Hf O O Hf O O Hf O O O Hf O O Hf Hf Hf O O Hf Hf O O O Hf Hf O O O O O O O Hf O Hf Hf Hf O O O O O O O Hf O O Hf O O Hf O Hf O O O Hf Hf O Hf O O O O O O O O Hf Hf O Cs Be O Be O O Cs O Be O Cs Cs Be O", "tags": "10011101101011011000001010011010111000100000101001110010001011000011011122122111111212222111221121222212211112121222111122112111111121211222212111111111111111", "positions_angstrom": [[2.636, 0.091, 11.881], [8.244, 7.063, 5.166], [1.873, 1.411, 6.985], [5.684, 0.932, 13.412], [1.77, 5.163, 12.035], [2.644, 6.19, 9.996], [1.326, 9.439, 7.254], [7.321, 3.729, 10.572], [9.95, 2.98, 9.511], [7.905, 9.722, 8.461], [-0.156, 2.017, 15.667], [9.821, 8.393, 6.444], [8.462, 2.597, 10.108], [2.273, 2.69, 12.576], [4.308, 3.884, 6.374], [4.076, 1.248, 13.672], [5.829, 3.208, 10.146], [9.495, 9.501, 8.791], [7.973, 9.884, 5.25], [5.726, 4.216, 5.651], [7.394, 2.097, 5.518], [3.8, 10.243, 7.479], [9.34, 1.933, 13.14], [7.485, 3.846, 7.567], [7.441, 5.175, 9.753], [7.238, 3.66, 5.954], [0.405, 1.994, 6.734], [0.725, 2.98, 10.531], [6.157, 8.204, 12.213], [1.698, 5.361, 7.721], [8.063, 2.963, 13.385], [2.68, 9.256, 8.102], [3.319, 3.778, 10.446], [2.949, 9.31, 10.993], [1.265, 0.789, 13.874], [7.784, 0.582, 7.58], [1.443, 4.853, 6.19], [3.001, 4.612, 5.68], [7.702, 1.986, 16.413], [8.394, 4.509, 5.176], [8.338, 4.94, 8.425], [3.43, 1.327, 7.375], [1.965, 6.646, 8.66], [0.536, 7.417, 8.717], [5.963, 9.384, 11.16], [4.382, 4.26, 7.978], [9.755, 4.52, 9.16], [0.031, 8.687, 7.847], [7.431, 8.528, 7.423], [2.167, 9.617, 9.607], [4.352, 7.693, 14.422], [7.071, 9.6, 9.878], [0.649, 3.451, 6.097], [0.347, 5.81, 5.387], [4.473, 9.158, 10.517], [4.195, 2.248, 6.287], [9.213, 5.822, 5.702], [9.158, 5.789, 7.329], [10.219, 1.116, 14.343], [9.852, 1.128, 5.854], [4.241, 6.291, 12.237], [1.982, 3.662, 11.332], [8.248, 0.815, 6.026], [3.086, 7.684, 8.041], [8.273, 8.459, 6.007], [10.147, 2.132, 8.13], [2.827, 6.413, 11.579], [4.401, 3.322, 9.344], [3.798, 1.894, 8.847], [2.584, 1.169, 13.052], [2.297, 7.989, 11.74], [7.796, 4.014, 12.103], [8.819, 0.08, 21.244], [4.896, 8.917, 21.945], [4.519, 3.092, 17.294], [3.622, 1.774, 23.142], [5.095, 5.238, 21.632], [6.943, 6.641, 18.384], [9.069, 7.019, 20.731], [3.429, 3.267, 18.982], [6.218, 0.061, 14.577], [2.307, 6.302, 17.225], [2.116, 8.536, 18.725], [2.515, 6.8, 22.888], [4.623, 5.162, 19.419], [0.727, 3.45, 21.449], [4.989, 1.704, 21.602], [7.449, 0.038, 22.78], [0.058, 5.447, 21.432], [7.441, 1.716, 19.347], [4.608, 7.112, 17.41], [8.408, -0.019, 19.025], [2.275, 3.453, 22.751], [3.076, 8.755, 23.337], [8.738, 3.015, 21.082], [1.49, 8.474, 15.71], [-0.343, 1.649, 21.709], [3.211, -0.222, 18.816], [5.695, 7.186, 22.434], [6.544, 5.025, 23.129], [3.482, 3.358, 21.106], [6.01, 3.423, 21.225], [2.198, 1.613, 19.208], [8.409, 8.559, 22.742], [0.821, 7.395, 21.979], [0.58, 5.348, 17.981], [9.367, -0.311, 17.202], [3.379, 8.063, 16.084], [8.641, 3.379, 19.091], [7.67, 6.659, 22.303], [7.116, 8.492, 16.262], [8.818, 1.708, 23.262], [9.338, -0.22, 14.5], [1.144, 1.783, 23.314], [1.246, 5.209, 23.193], [0.799, -0.208, 21.774], [7.533, 8.716, 19.523], [6.024, 8.484, 18.02], [5.909, 0.322, 11.913], [10.088, 6.94, 17.308], [9.907, 8.888, 21.18], [3.549, 6.828, 21.23], [6.689, 0.007, 17.729], [7.732, -0.227, 15.87], [5.833, 9.595, 23.52], [6.146, 2.072, 17.84], [1.634, 0.112, 17.367], [9.801, 4.924, 19.571], [6.872, 5.883, 20.591], [3.294, 6.838, 19.064], [0.765, 1.832, 17.729], [9.68, 3.733, 17.296], [7.581, 3.351, 22.627], [4.184, 9.658, 17.146], [6.112, -0.024, 21.215], [1.672, 5.674, 19.674], [6.857, 4.0, 18.412], [6.343, 1.79, 23.11], [8.974, 5.084, 22.639], [3.499, -0.022, 21.266], [3.7, 5.066, 23.151], [0.431, 8.774, 17.399], [2.375, 0.174, 22.913], [4.693, 1.56, 19.348], [10.035, 6.143, 13.961], [4.972, 7.462, 13.036], [8.555, 3.788, 14.654], [6.271, 5.375, 19.089], [6.566, 2.316, 13.432], [4.595, 8.659, 19.628], [6.493, 5.602, 15.908], [10.165, 9.285, 19.328], [7.803, 7.116, 19.608], [9.959, 1.65, 19.231], [9.821, 9.669, 11.716], [3.334, 4.283, 15.041], [8.978, 2.959, 16.019], [1.804, 3.586, 17.681]]}, "run_times": ["melt and quench of 2 cells with the learned potential PET-MAD, 64 runs (158 atoms): 2,095 to 4,221 s each on 4 vCPUs (AMD EPYC, Intel Xeon).", "r²SCAN relaxation, 125 runs (158 atoms): 93 to 1,151 s each on 16 vCPUs (AMD EPYC, Intel Xeon).", "HSE06 single point, 4 runs (158 atoms): 336 to 896 s each on 16 vCPUs (AMD EPYC, Intel Xeon)."]}